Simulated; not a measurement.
{"formula": "NpO(PO4)", "space_group": "Pnma", "property": "magnetic ordering temperature, exchange couplings and magnons", "method": {"name": "r²SCAN+U (U = 1 eV on Np) fit to collinear orders' energies, with a classical Monte Carlo", "program": "The DFT code and UppASD 6.0.2", "known_error": "Our tests had too few crystals with such spins to give its error."}, "notes": ["The couplings are from the energies of collinear orders, with the relaxed crystal held. 21 runs were made, in cells of up to 56 atoms. The k-meshes have 16 to 36 points.", "The Curie–Weiss temperature is much rougher than an ordering temperature, and can have the wrong sign where couplings compete.", "With the same couplings, quantum spins S would have mean-field and Curie–Weiss temperatures (S + 1)/S times as large as these classical ones.", "With a U the couplings and magnons may still be too strong. Classical spins order too low, which can hide that in the temperature.", "The remaining notes are on the crystal's structure and ground state.", "The ground state's moments on neptunium are the spins alone, without the orbital moments that spin–orbit coupling brings. The real moments on neptunium, and their order, may be quite different, or they may vanish.", "With spin–orbit coupling a gap in r²SCAN+U is usually too narrow, so it needn't be nearer the real one than the gap without.", "r²SCAN+U can choose the wrong magnetic order, or give one to a crystal that really has none."], "caution": "Some of these results are doubtful; see the notes after them.", "structure": {"cell": {"a": 7.943, "b": 6.893, "c": 7.575}, "sites": [["Np", "4c", 0.1227, 0.25, 0.2557], ["P", "4c", 0.3804, 0.25, 0.6397], ["O", "4c", 0.037, 0.25, 0.9819], ["O", "4c", 0.2192, 0.25, 0.5263], ["O", "4c", 0.3699, 0.25, 0.1844], ["O", "8d", 0.1156, 0.5687, 0.2563]], "relaxed_in": "r²SCAN+U (U = 1 eV on Np)", "starting_structure": "a calculated one from the Alexandria database"}, "values": {"neel_temperature_K": null}, "ground_state": {"method": "r²SCAN+U", "program": "dft", "energy_above_hull_meV_per_atom": 48, "magnetic_order": "antiferromagnetic"}, "notes_on_the_results": {"notes": ["Because of the f moments of Np, none of the figures below is given as a value.", "They are fitted to E = −Σ J e·e over pairs of unit vectors, so a positive J favours parallel spins. There are 11 couplings, out to 8.0 Å, which take in those of longer bonds. Of the couplings, 4 are too small to tell from none, and taken as none. The fit misses the energies by 0.00 meV per spin, where those energies span 26 meV per spin. The spins are Np 2.0 μB, by the orders' net moments. Spin–orbit coupling is left out, and the functional describes the f moments of Np badly, so what follows may be far from the truth.", "The chief couplings in meV, each with the first atom's number of such neighbours and how their spins lie: Np–Np −12.9 (2 at 3.97 Å, opposed), +0.12 (4 at 5.51 Å, parallel), −0.04 (2 at 5.54 Å, opposed), −0.03 (2 at 6.89 Å, parallel), 0.00 (2 at 7.84 Å, opposed), +0.50 (2 at 7.95 Å, parallel), 0.00 (4 at 7.95 Å, opposed).", "All of one atom's couplings add up to: Np +27.2 meV. In such a sum each counts as positive where it favours this order. In the model, parallel spins lie 26 meV per spin above this order, with the structure held.", "In the model this order is stable against every small turn, so no spiral, canting or other order lies lower.", "In a classical Monte Carlo (UppASD) it orders at 20 K, against 105 K in mean field. Its couplings of over a twentieth of the strongest join the spins only into chains. The Monte Carlo's figure then rests on what little holds the order together, and on the shape of the sample that was simulated, so it isn't given as a value. Whether and where the real crystal orders would also depend on quantum fluctuations and on the anisotropy, which is left out. The Curie–Weiss temperature is −94 K for these classical spins.", "Magnons, by UppASD's linear spin-wave theory without anisotropy: their band is 29 meV wide, and long waves travel at 17 km/s in the fastest direction and 1.6 in the slowest.", "The remaining notes are on the crystal's structure and ground state.", "The crystal lies 48 meV per atom above another structure of this formula, one built by analogy with a form of UPO₅, in space group P-1."]}, "run_times": {"this_property": ["r²SCAN+U single point, 21 runs (spin-polarised): from 41 s (28 atoms, 36 k-points) to 3.7 min (56 atoms, 3×3×3 k-mesh) on 16 vCPUs (Intel Xeon), summing to 42 min.", "UppASD, classical Heisenberg Monte Carlo temperature scan with the model's ground state and spin waves (4 spins and 36 couplings per cell, supercells of some thousands of spins): 23 s on 16 vCPUs (AMD EPYC).", "Together these used 11 vCPU-hours."]}}